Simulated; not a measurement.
{"formula": "CdZn4Se5", "space_group": "I-4m2", "property": "quasiparticle band gap", "method": {"name": "G₀W₀ from r²SCAN, without phonons or spin–orbit coupling, but for the values that name the coupling", "program": "dft", "known_error": "In our tests on 44 semiconductors without heavy atoms, none an oxide, G₀W₀ from r²SCAN missed the measured band gap by 0.15 eV on average, and was more often too wide."}, "notes": ["For the gap with spin–orbit coupling, each band edge is moved as the coupling moves it in r²SCAN.", "The DFT code gives the quasiparticle levels, and our own scripts extrapolate them in plane waves and k-points and interpolate them onto a denser mesh of k-points."], "caution": "The crystal's structure or ground state is in some doubt; see the notes after the results.", "values": {"band_gap_eV": 2.38, "gap_type": "direct", "valence_top_at": "Γ", "conduction_bottom_at": "Γ", "least_direct_gap_eV": 2.38, "numerical_error_eV": 0.06, "quasiparticle_weight_at_valence_top": 0.78, "quasiparticle_weight_at_conduction_bottom": 0.81, "gap_between_the_same_states_in_r²SCAN_eV": 1.59, "gap_between_the_same_states_with_bare_exchange_eV": 7.9, "band_gap_with_spin_orbit_eV": 2.27, "least_direct_gap_with_spin_orbit_eV": 2.27}, "measured": ["Measured on Cd0.2Zn0.8Se (alloy, zincblende, F-43m): band gap 2.37 eV (film, 300 K, spectroscopic ellipsometry)."], "structure": {"cell": {"a": 4.057, "c": 28.986}, "sites": [["Cd", "2a", 0, 0, 0], ["Zn", "4e", 0, 0, 0.2019], ["Zn", "4e", 0, 0, 0.3944], ["Se", "2c", 0, 0.5, 0.25], ["Se", "4f", 0, 0.5, 0.0578], ["Se", "4f", 0, 0.5, 0.6537]], "relaxed_in": "r²SCAN", "starting_structure": "a calculated one from the Materials Project"}, "ground_state": {"method": "r²SCAN", "program": "dft", "energy_above_hull_meV_per_atom": 9, "band_gap_eV": 1.59, "magnetic_order": "none"}, "notes_on_the_results": {"notes": ["On 49 k-points, with the screening and the empty bands cut off at 100 eV, G₀W₀'s gap is an unconverged 2.33 eV. Extrapolating the mesh, from 25 and 49 points, changes that by +0.04 eV. Extrapolating the basis, by runs with harder PAW files and cutoffs of up to 260 eV on a coarser mesh, and by a remainder that is fitted to higher cutoffs in small cells, changes it by +0.01 eV. The numerical error is about ±0.06 eV, mostly from the basis.", "The remaining notes are on the crystal's structure and ground state.", "Learned potentials relaxed some other structures of this formula and put them higher, and DFT didn't calculate them, so one may still be lower."]}, "run_times": {"this_property": ["G₀W₀@r²SCAN quasiparticle energies with their ground state, 4 runs (10 atoms): from 25 s (2×2×2 k-mesh, 616 bands, 100 eV screening cutoff) to 81 s (2×2×2 k-mesh, 1,238 bands, 165 eV screening cutoff) on 4 vCPUs (AMD EPYC), summing to 3.7 min.", "G₀W₀@r²SCAN quasiparticle energies with their ground state, 2 runs (10 atoms): 51 s (49 k-points, 616 bands, 100 eV screening cutoff) and 63 s (2×2×2 k-mesh, 2,361 bands, 260 eV screening cutoff) on 16 vCPUs (AMD EPYC).", "r²SCAN single point with band energies (10 atoms, 49 k-points, bands at 9 k-points): 14 s on 4 vCPUs (AMD EPYC).", "r²SCAN+SOC single point with band energies (10 atoms, 49 k-points, with a search for the band edges over many further k-points): 27 s on 16 vCPUs (AMD EPYC).", "Together these used 53 vCPU-minutes."]}}